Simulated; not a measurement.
{"formula": "CaH2", "space_group": "Pnma", "property": "quasiparticle band gap", "method": {"name": "G₀W₀ from r²SCAN, without phonons or spin–orbit coupling", "program": "our DFT code", "known_error": "In our tests on 44 semiconductors without heavy atoms, none an oxide, G₀W₀ from r²SCAN missed the measured band gap by 0.15 eV on average, and was more often too wide."}, "notes": ["Excitons absorb light below this gap: by some tens of meV in a covalent semiconductor, by up to several tenths of an eV in an oxide, and by 1 to 4 eV where molecular ions or separate groups, such as NO₂⁻ or VO₄³⁻, hold them.", "Our DFT code gives the quasiparticle levels, and our own scripts extrapolate them in plane waves and k-points and interpolate them onto a denser mesh of k-points.", "Coordinates of k are in the reciprocal axes of the conventional cell."], "caution": "The crystal's structure or ground state is in some doubt; see the notes after the results.", "values": {"band_gap_eV": 5.27, "gap_type": "indirect", "valence_top_at": "near k = (0.33, 0, 0)", "conduction_bottom_at": "near k = (0.43, 0.38, 0)", "least_direct_gap_eV": 6.12, "least_direct_gap_at": "near k = (0.17, 0, 0.33)", "numerical_error_eV": 0.07, "quasiparticle_weight_at_valence_top": 0.78, "quasiparticle_weight_at_conduction_bottom": 0.81, "gap_between_the_same_states_in_r²SCAN_eV": 3.51, "gap_between_the_same_states_with_bare_exchange_eV": 11.1}, "structure": {"cell": {"a": 5.888, "b": 3.555, "c": 6.759}, "sites": [["Ca", "4c", 0.2392, 0.25, 0.1111], ["H", "4c", 0.3557, 0.25, 0.4278], ["H", "4c", 0.4737, 0.25, 0.8238]], "relaxed_in": "r²SCAN", "starting_structure": "a measured one from the Crystallography Open Database"}, "ground_state": {"method": "r²SCAN", "program": "our DFT code", "energy_above_hull_meV_per_atom": 0, "band_gap_eV": 3.51, "magnetic_order": "none"}, "notes_on_the_results": {"notes": ["On 32 k-points, with the screening and the empty bands cut off at 100 eV, G₀W₀'s gap is an unconverged 5.25 eV. Extrapolating the mesh, from 16 and 32 points, changes that by 0.00 eV. Extrapolating the basis, by runs with harder PAW files and cutoffs of up to 260 eV on a coarser mesh, and by a remainder that is fitted to higher cutoffs in small cells, changes it by +0.02 eV. An edge lies between the mesh's points, where the correction is interpolated. The numerical error is about ±0.07 eV, mostly from the basis.", "The remaining notes are on the crystal's structure and ground state.", "Only estimates put some other structures of this formula higher, so one may still be lower. They rest partly on a stored DFT result in VASP's r²SCAN, shifted by a fit to the scale of our DFT code's r²SCAN, and partly on a structure that a learned potential relaxed, and DFT didn't."]}, "run_times": {"this_property": ["Our DFT code, G₀W₀@r²SCAN quasiparticle energies with their ground state, 6 runs (12 atoms): from 7 s (4 k-points, 345 bands, 100 eV screening cutoff) to 31 s (4 k-points, 1,371 bands, 260 eV screening cutoff) on 4 vCPUs (AMD EPYC), summing to 86 s.", "Our DFT code, r²SCAN single point with band energies (12 atoms, 60 k-points, bands at 7 k-points): 5 s on 4 vCPUs (AMD EPYC).", "Together these used 6.1 vCPU-minutes."]}}